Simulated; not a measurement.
{"formula": "MnPt2Cu", "space_group": "P4/mmm", "property": "magnetic moments under pressure", "method": {"name": "r²SCAN, from cells of slightly less and more volume with the shape and atoms relaxed, at 0 K", "program": "dft", "known_error": "In our tests of r²SCAN on three strongly magnetic metals, the net moment's fall with pressure was within 12% of the measured one in two of them, but three times too small in YFe₂, and in 29 crystals whose d ln m/d ln V was 1 or more, another meta-GGA found no magnetic order in half, and typically differed by a factor of two in the rest."}, "notes": ["The values leave out spin–orbit coupling.", "The remaining notes are on the crystal's structure and ground state.", "r²SCAN can give a metal moments that are too large, or that the real one lacks, and can choose the wrong order."], "caution": "The crystal's structure or ground state is in some doubt; see the notes after the results.", "structure": {"cell": {"a": 3.932, "c": 3.646}, "sites": [["Mn", "1a", 0, 0, 0], ["Pt", "2e", 0, 0.5, 0.5], ["Cu", "1c", 0.5, 0.5, 0]], "relaxed_in": "r²SCAN", "starting_structure": "a calculated one from the Open Quantum Materials Database"}, "values": {"log_moment_slope_with_log_volume": 0.41, "hydrostatic_bulk_modulus_GPa": 195}, "ground_state": {"method": "r²SCAN", "program": "dft", "energy_above_hull_meV_per_atom": 0, "magnetic_order": "antiferromagnetic"}, "notes_on_the_results": {"notes": ["With 2% less and more volume (steps of 0.02 in ln V), and the shape and atoms relaxed, in the same magnetic order, the pressure changes by +4.09 and −3.69 GPa, which is a bulk modulus of 195 GPa. Each 1% of volume changes a by 0.30% and c by 0.39%.", "The integral of the spin density's size, which is 1.14 μB per atom, changes by −0.83% when squeezed and by +0.79% when stretched, so d ln m/d ln V is 0.41.", "The remaining notes are on the crystal's structure and ground state.", "Learned potentials relaxed some other structures of this formula and put them higher, and DFT didn't calculate them, so one may still be lower."]}, "run_times": {"this_property": ["r²SCAN relaxation in a fixed cell, 6 runs (8 atoms, 770 k-points, spin-polarised, 1 step): 13 to 19 s each on 16 vCPUs (AMD EPYC), summing to 96 s."]}}